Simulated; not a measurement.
{"property": "adsorption energy", "adsorbate": "RuO4", "adsorbate_name": "ruthenium tetroxide", "adsorbate_formula": "O4Ru", "surface": "bare NiSi(010), in the setting Pnma, whose b is the shortest axis", "series": ["Adsorption of compounds of Ru on bare NiSi(010), in the setting Pnma, whose b is the shortest axis, changing the ligands", "Adsorption of RuO4 on bare silicides and aluminides, changing the compound"], "definition": "The energy of the slab with one adsorbate, less those of the relaxed clean slab and the free adsorbate, so that a negative one means binding. It has no zero-point, thermal or spin–orbit term.", "method": "Plane-wave PAW DFT, with a dipole correction and Gaussian smearing of 0.2 eV, extrapolated to none. r²SCAN+rVV10 relaxed the slabs at a cutoff of 570 eV with a shifted 2×2 mesh, and their energies are single points with a shifted 3×3 mesh. rev-vdW-DF2 and vdW-DF2 each relaxed the lowest structure and its references again, with no search of its own (so a looser form may be lower in it) and with the slab scaled to its own lattice, at 510 eV (570 for vdW-DF2). The free adsorbate is in a box, at Γ with 0.01 eV of smearing. The DFT code's cutoffs are the middle of a smooth edge, and its single points have its search for lower electronic states. Its runs with the adsorbate are spin-polarised, with a free moment.", "slab": "The slab was cut from the bulk crystal, with 5 atomic layers. The lowest 2 are held at the bulk's places. Its cell has 40 Ni and 40 Si, and one adsorbate on one side, which is 0.89 per nm².", "search": "The learned potential PET-MAD with D3 and another learned potential proposed poses from 208 starts and 48 further moves. DFT took a few steps in 13 trials, and went on to relax 4. The search was for the whole molecule, and didn't look for its reactions, whose products may lie much lower. Starts were put in contact, so a barrier may lie between the gas and a structure here.", "known_errors": "This sort of face wasn't checked against measurements. On others r²SCAN+rVV10 mostly bound small adsorbates too strongly, with mean errors of 23% for atoms, radicals and CO on bare metals, 31% for other molecules there and 41% on bare conducting compounds. Against the RPA on its own structures, on Cu, Ru, Mo and TiN, r²SCAN+rVV10 bound molecules more strongly by 0.42 eV on average (44%, in 38 cases), and atoms and radicals by 0.45 eV (12%, in 17). rev-vdW-DF2 did so by 21% and 13%. In 70 random cases, two searches that were at least as thorough as this one differed by over 0.05 eV in five (by up to 1.2 eV, or about 50%), and in a sixth only one of them found a minimum with the molecule whole. So a lower structure is missed in a few per cent or more. In 25 cases, 1.3 to 2 times the area moved the energy by 0.02 eV on average (1%), and 0.19 at most. On ten metallic faces two more held layers moved CO's and O's energies by 0.06 eV on average (2%), and by 0.13 at most.", "notes": ["This five-layer slab takes a (1×2) distortion of up to 0.5 Å, which is calculated and not a measured one, and an adsorbate can change it.", "The energies here count from a higher, metastable form."], "doubts": ["Some of these results are doubtful; see the notes after them."], "adsorption_energy_eV": {"r²SCAN+rVV10": -7.81, "rev-vdW-DF2": -6.82, "vdW-DF2": -5.91}, "agreement": "The 3 functionals agree on the sign. They span 1.90 eV, or 24% of r²SCAN+rVV10's value.", "lower_product_from_another_start": {"about": "So in r²SCAN+rVV10 the whole adsorbate is at best metastable. The barrier to this wasn't calculated and may be high, and other products may lie lower.", "spin": "Unlike the main structure, this one was calculated without spin, and wasn't tested for a magnetic state.", "binding": "It is split into O3Ru (bonded to the surface's Ni and Si) and O (bonded to the surface's Si). Within the adsorbate 1 Ru–O bond opened. Within the slab 3 Ni–Si bonds opened and 1 Ni–Si bond formed.", "energy_from_the_same_zero_eV": {"r²SCAN+rVV10": -8.22, "rev-vdW-DF2": -7.16, "vdW-DF2": null}, "why_null": {"vdW-DF2": "It didn't keep this form in that functional. It is split into ORu (bonded to the surface's Ni and Si), 2 × O (bonded to the surface's Si) and O (bonded to the surface's Ni and Si). Within the adsorbate 3 Ru–O bonds opened. Within the slab 7 Ni–Si bonds opened and 2 Ni–Si and 3 Si–Si bonds formed."}}, "in_r²SCAN+rVV10": {"geometry": {"about": "A bond here is a distance within 0.4 Å of the sum of two covalent radii, or 0.3 Å with H.", "binding": "3 of its O are each bonded to 1 Si of the surface; 1 of its O is bonded to 1 Ni of the surface; its Ru is bonded to 1 Ni of the surface.", "bonds_to_the_surface": {"adsorbate O (which had bonds to 1 Ru) to surface Si": {"ang": [1.6, 1.61, 1.62], "bond_index_ICOBI": [0.98, 0.95, 0.92]}, "adsorbate O (which had bonds to 1 Ru) to surface Ni": {"ang": [1.84], "bond_index_ICOBI": [0.37]}, "adsorbate Ru (which had bonds to 4 O) to surface Ni": {"ang": [2.76], "bond_index_ICOBI": [0.17]}}, "height_of_its_lowest_O_over_the_outermost_Ni_and_Si_ang": 1.44, "its_most_changed_bonds_free_and_adsorbed_ang": {"Ru–O": [[1.682, 2.076], [1.682, 2.023], [1.682, 1.954], [1.682, 1.791]]}, "largest_move_in_the_slab_but_for_H_ang": {"Si": 0.24}, "shortest_distance_to_its_periodic_images_ang": 6.1}, "parts_of_the_energy_eV": {"straining_the_slab": 0.54, "straining_the_adsorbate": 8.65, "between_its_periodic_images_without_the_slab": 0.0, "joining_the_two_in_those_shapes": -17.0}, "rVV10's_term_within_the_whole_eV": -0.47, "bader_charges_e": {"net_on_the_adsorbate's_atoms": -3.52, "at_its_closest_bonds_before_and_after": {"surface Si": [0.27, 1.23], "adsorbate O (which had bonds to 1 Ru)": [-0.61, -1.4], "adsorbate Ru (which had bonds to 4 O)": [2.42, 1.34], "surface Ni": [-0.53, -0.15]}}, "dipole_of_the_free_adsorbate_debye": 0.0, "work_function_clean_and_covered_eV": [4.81, 5.63], "d_band_centre_of_the_clean_site_from_the_fermi_level_eV": {"Ni": -1.97}, "moments_muB": {"free_adsorbate": 0.0, "clean_slab": 0.0, "slab_with_the_adsorbate": 0.87, "of_which_on_the_adsorbate_by_hirshfeld": 0.99}, "vibrations": {"about": "Harmonic and unscaled. The slab is fixed but for atoms bonded to the adsorbate (unless 6.5 or more times as heavy as their partner), so some modes are partly the slab's. The zero-point change is with all of it fixed. The adsorbed list has only modes with over 12% of their kinetic energy on the adsorbate, so it may lack the Ni–Ru stretching against the surface, in which mostly the slab's lighter atom moves. Modes against the surface are rough, and those under 100 cm⁻¹ aren't listed.", "free_per_cm": [987, 986, 986, 966, 363, 363, 363, 336, 336], "adsorbed_per_cm": [944, 936, 879, 726, 526, 476, 449, 395, 335, 301, 290, 277, 271, 265, 253, 221, 220, 206, 189, 185, 171, 148, 140, 123, 117, 101], "change_of_zero_point_energy_on_adsorption_eV": 0.02}, "structure": {"about": "In Å, from the slab's nearest atom, with z along the outward normal.", "cell_ang": [[10.179, 0.0, 0.0], [0.0, 11.095, 0.0], [0.0, 0.0, 24.0]], "adsorbate": ["Ru 2.91 -0.48 1.29", "O 2.76 1.27 1.66", "O 4.92 -0.59 1.49", "O 2.79 -2.41 1.57", "O 0.83 -0.56 1.24"], "nearest_atoms_of_the_slab": ["Si 0.00 0.00 0.00", "Si 5.06 0.04 0.02", "Si 2.44 -2.81 0.04", "Ni 3.25 1.59 -0.08", "Ni 3.37 -1.03 -1.37", "Ni 0.77 2.33 -0.29", "Ni 0.91 -1.60 -1.64", "Si 2.56 3.82 -0.32", "Ni 3.35 -4.97 -0.34", "Si 1.77 0.66 -1.62", "Ni 0.73 -4.24 -0.17", "Ni 5.95 -1.60 -1.55", "Ni 5.91 2.24 -0.35", "Ni -1.75 1.45 -0.20", "Si 4.32 -3.21 -1.58", "Ni -1.64 -1.02 -1.46", "Si 7.55 -2.71 -0.22", "Si 6.90 0.57 -1.59"]}}, "as_the_other_functionals_relaxed_it": {"rev-vdW-DF2": {"lattice_longer_by_percent": 0.9, "binding": "3 of its O are each bonded to 1 Si of the surface; 1 of its O is bonded to 1 Ni of the surface; its Ru is bonded to 1 Ni of the surface. Within the slab 4 Ni–Si bonds formed.", "bond_from_its_O_to_Si_ang": 1.62, "clean_slab's_largest_move_from_r²SCAN+rVV10's_scaled_one_ang": 0.5}, "vdW-DF2": {"lattice_longer_by_percent": 4.0, "binding": "3 of its O are each bonded to 1 Si of the surface; 1 of its O is bonded to 1 Ni of the surface; its Ru is bonded to 1 Ni of the surface. Within the slab 2 Ni–Si bonds formed.", "bond_from_its_O_to_Si_ang": 1.62, "clean_slab's_largest_move_from_r²SCAN+rVV10's_scaled_one_ang": 0.5}}, "orbital_levels_from_the_vacuum_eV": {"about": "An empty level within 1.2 eV of the vacuum is left out.", "r²SCAN+rVV10": {"free_adsorbate": {"highest_filled": -9.23, "lowest_empty": -5.73}}}, "notes_on_the_results": {"doubts": ["In rev-vdW-DF2 an atom of the slab far from the adsorbate moved by 0.5 Å, so that value may depend on the size of the cell, and compare two forms of the slab.", "In vdW-DF2 an atom of the slab far from the adsorbate moved by 0.7 Å, so that value may depend on the size of the cell, and compare two forms of the slab.", "It counts as whole, but has 2 Ru–O bonds stretched by over 18%, and so has gone part of the way to a reaction."]}, "runs_below": "They are those on the slab with its adsorbate, and any that ran out of memory. The references' had like inputs, and are left out with their warnings. The first steps were stopped after six on purpose, which the DFT code can call a failure.", "run_times": ["relaxations with a learned potential, and not DFT (85 atoms): 17 s on one shared H100.", "search for poses with the learned potential PET-MAD-S 1.6.0 and D3 (85 atoms): 731 s on 16 vCPUs (Intel Xeon).", "r²SCAN+rVV10 first steps from several poses in the DFT code, 4 runs (85 atoms): 271 to 912 s each on 8 vCPUs (AMD EPYC, Intel Xeon).", "r²SCAN+rVV10 relaxation, 4 runs (85 atoms): 135 to 316 s each on 8 vCPUs (AMD EPYC).", "r²SCAN+rVV10 forces at displaced structures, for vibrations, in the DFT code (85 atoms): 4,474 s on 8 vCPUs (AMD EPYC).", "r²SCAN+rVV10 single point, 2 runs (85 atoms): 684 to 1,083 s each on 16 vCPUs (AMD EPYC, Intel Xeon).", "r²SCAN+rVV10 single point (85 atoms): 774 s on 8 vCPUs (Intel Xeon).", "rev-vdW-DF2 relaxation, 2 runs (85 atoms): 128 to 185 s each on 8 vCPUs (AMD EPYC).", "rev-vdW-DF2 single point, 2 runs (85 atoms): 86 to 88 s each on 8 vCPUs (AMD EPYC).", "vdW-DF2 relaxation, 2 runs (85 atoms): 316 to 363 s each on 8 vCPUs (AMD EPYC).", "vdW-DF2 single point (85 atoms): 373 s on 16 vCPUs (AMD EPYC).", "vdW-DF2 single point (85 atoms): 205 s on 8 vCPUs (Intel Xeon).", "run in the DFT code that needed more memory: 750 s on 8 vCPUs (Intel Xeon).", "r²SCAN+rVV10 forces at displaced structures, for vibrations, in the DFT code (85 atoms): 5,386 s on 16 vCPUs (Intel Xeon)."]}